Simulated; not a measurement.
{"property": "core-level binding energies and their shifts (XPS)", "surface": "bare α-Al₂O₃(0001)", "species": "CoCp(CO)2 (dicarbonyl(cyclopentadienyl)cobalt), adsorbed whole. 2 of its O are each bonded to 1 Al of the surface.", "structure_from": "r²SCAN+rVV10 in our DFT code relaxed it, after a search with a learned potential. It's the lowest structure found in which the adsorbate stays whole, and its reactions, which may lead lower, weren't searched for. In that functional it lies at -1.69 eV from the clean slab and the free adsorbate.", "series": ["Core levels after adsorption of compounds of Co on bare α-Al₂O₃(0001), changing the ligands", "Core levels after adsorption of CoCp(CO)2 on bare oxides, changing the oxide", "Core levels after adsorption of CoCp(CO)2 on α-Al₂O₃(0001), changing how the surface is ended"], "slab": "The slab was cut from the bulk crystal, with 4 Al–O₃–Al layers, of which the lowest is held. Its back is bare and relaxed. Here its cell has 56 Al, 86 O, Co, 7 C and 5 H in all, on 1.37 nm², which makes 0.73 of the added species per nm².", "definition": "A binding energy is the energy that takes one electron out of that atom's core shell, with the other electrons relaxed and the nuclei held, as in the main line of an X-ray photoelectron spectrum (XPS). It counts from the clean face's vacuum level, with the substrate's own lines held where they are on the clean face, as spectra are aligned in practice. A measured spectrum counts from the sample's Fermi level, and so lies several eV lower, so it's the distances between the lines here, the substrate's included, that compare with one. A shift is this line less the other, so that a positive one is a higher binding energy. Its initial-state part is the change in the depth of the shell's Kohn–Sham level without a hole, and its final-state part is the rest, which is negative where the hole is better screened. Satellites, multiplets and vibrations are left out.", "method": "Plane-wave PAW DFT in VASP 6.6.1, in r²SCAN, HSE06 and PBEsol, all on that one structure, with a cutoff of 450 eV, real-space projectors, Gaussian smearing of 0.05 eV, the Γ point, and the Coulomb kernel cut off across the vacuum. The PAW files are Al_GW, O, Co, C and H. Each energy is the difference of two self-consistent total energies, with and without the hole (ΔSCF). The hole is spherical and has no spin, and the rest of the core is frozen. The runs have no spin. The electron leaves the slab. Our own classical correction turns the thin slab, with a hole in every cell, into a thick solid with one hole. It treats the hole as a charge in a layered dielectric (after Komsa and Pasquarello, Phys. Rev. Lett. 110, 095505, 2013), whose permittivity is the slab's own answer to a field in r²SCAN. With a hole the bands' fillings are held, with few or no empty bands, so VASP's warnings of too few bands and of their order are expected. The energy is minimised until a step gains under 3 meV, or for at most 16 steps (twice, if those still gain over 30), in PBEsol from the ground state's orbitals, and then in each other functional from the last one's. That aims at the state which grows out of the ground state, though where the hole pulls an empty level down, electrons can drift into it. Charges are Bader's, from critic2, and count the hole's own. They're only a rough guide to a shift, since a hole makes its atom's basin swell, and the border between two atoms of one element moves easily. So a species' gain of Bader electrons overstates what the hole draws from the slab, most of all where its atom is bonded to the surface. A bond here is a distance within about 0.4 Å of the sum of two covalent radii.", "scale": "The calculation gives only differences, so each functional is made to match one measured line of each element, which no shift depends on: Co 2p3/2 at 778.06 eV from the Fermi level in CoTe₂ (as given by Shelke et al., 2025), with HSE06 made to match r²SCAN on CoCp(CO)2 gas instead; O 1s at 539.9 eV in H2O gas (as given by Ozaki et al., 2016); C 1s at 290.84 eV in CH4 gas (as given by Wang and Chong, 2025); Al 2p3/2 at 72.7 eV from the Fermi level in aluminium (as given by Preobrajenski et al., 2021), with HSE06 made to match r²SCAN on AlCl3 gas instead. ", "known_errors": "Our lab check was on OH, water and small molecules on oxides, half of them on TiO₂. r²SCAN missed 14 measured shifts between two lines of one element in one sample by 0.30 eV on average, or 11% of their mean size (HSE06 by 0.31 eV and PBEsol by 0.29 eV), and by 1.1 at most, and had the right sign in 14 of the 14 of 0.2 eV or more. It missed 4 distances between lines of unlike elements by 0.34 eV on average, or 0.16% (HSE06 by 0.26 eV and PBEsol by 0.53 eV), and by 0.5 at most. That met our own marks. It had no case like this one, with such a species on this sort of substrate, so these values' errors may be larger. A transition metal's own line in a compound is less sure: r²SCAN missed 6 measured shifts of Ti, Cr, Fe and Co between gases by 0.45 eV on average, or 18% (HSE06 by 0.30 eV). The scale of Co and Al is set in a metallic crystal, and carries over to other materials less well. On such scales r²SCAN's binding energies of gases were off from measurements by -0.1 to +0.1 eV for Sn, -1.2 to -0.3 eV for Ti, -1.1 to -0.3 eV for Cr, +0.3 to +0.4 eV for Fe and +0.2 to +0.9 eV for Co (at most 0.3%), and no other element was tested. A distance between such a line and another element's has that error too, and shifts between like compounds should be surer. On the molecules by which we chose the PAW files, r²SCAN's shifts differed on average from those of all-electron PySCF, whose whole core relaxes, by 0.04 eV for Co (5%; 2 molecules; 0.17 eV in the final-state part alone), 0.03 eV for O (2%; 8 molecules; 0.05 eV in the final-state part alone), 0.05 eV for C (1%; 10 molecules; 0.03 eV in the final-state part alone) and 0.15 eV for Al (6%; 6 molecules; 0.09 eV in the final-state part alone). In tests on a few insulators and semiconductors, a line moved by 0.03 eV on average and 0.16 at most with the holes twice as far apart, at the same coverage (21 holes, in PBEsol); by 0.03 eV on average and 0.10 at most with a thicker slab (9 holes, in PBEsol); by 0.01 eV on average and 0.08 at most with a finer k-mesh (15 holes, in PBEsol); by 0.03 eV on average and 0.13 at most with a cutoff of 600 eV and exact projectors (9 holes, in r²SCAN). Between our thin slabs of one compound, the distance of the substrate's own lines from each other varies by up to about 0.4 eV (0.7 in SrTiO₃). No shift of a surface species from a free molecule was checked against measurements, and such a one also has the error of the face's vacuum level. The lines are for this coverage, and include the field of the species in the other cells. In three PBEsol tests outside metals, a quarter of the coverage moved a line by 0.14 to 0.37 eV, or 14 to 27% of the species' change to the vacuum level. A line also depends on its structure: bonds 0.02 Å shorter moved one molecule's Hf 4f by 0.22 eV.", "substrate": {"about": "Its own lines are of a hole on one atom near the clean slab's middle, which is only 3 Å under its outermost atoms, moved by their initial-state shifts to the mean of that element's atoms there.", "binding_energy_eV": {"Al 2p3/2": {"r²SCAN": 78.69, "HSE06": 78.57, "PBEsol": 78.47}, "O 1s": {"r²SCAN": 535.34, "HSE06": 535.24, "PBEsol": 535.46}}, "electronic_permittivity_in_the_slab's_middle_in_r²SCAN": 3.2, "change_of_the_vacuum_level_from_the_clean_face's_in_r²SCAN_eV": -0.9}, "lines": [{"line": "Co 2p3/2", "atom": "Co1", "which_is": "Co in CoCp(CO)2, bonded to 7 C", "atoms_like_it_with_itself": 1, "bond_lengths_ang": {"C": "1.68 to 2.09"}, "height_over_the_clean_face's_outermost_heavy_atom_ang": 3.2, "doubt": "Its energy was slow to settle, probably as electrons drifted into a level that the hole pulls down. So every functional's value may include some or all of that transfer, and a measured line may be split, or lie higher. ", "binding_energy_eV": {"r²SCAN": 787.06, "HSE06": 787.12, "PBEsol": 786.95}, "shifts": [{"from": "free CoCp(CO)2's Co bonded to 7 C", "eV": {"r²SCAN": 0.58, "HSE06": 0.64, "PBEsol": 0.52}, "initial-state_part_in_r²SCAN_eV": 1.6, "final-state_part_in_r²SCAN_eV": -1.02}], "in_r²SCAN": {"bader_charge_without_and_with_the_hole_e": [0.63, 0.49], "species'_gain_of_bader_electrons_with_the_hole": 0.18, "correction_for_the_hole's_images_already_included_eV": 2.59}}, {"line": "O 1s", "atom": "O2", "which_is": "O in CoCp(CO)2, bonded to C, and to Al of the surface", "atoms_like_it_with_itself": 2, "bond_lengths_ang": {"C": [1.17], "surface Al": [2.01]}, "height_over_the_clean_face's_outermost_heavy_atom_ang": 2.2, "doubt": "Its energy was slow to settle, probably as electrons drifted into a level that the hole pulls down. So every functional's value may include some or all of that transfer, and a measured line may be split, or lie higher. ", "binding_energy_eV": {"r²SCAN": 539.83, "HSE06": 539.86, "PBEsol": 539.84}, "shifts": [{"from": "the substrate's own line", "eV": {"r²SCAN": 4.49, "HSE06": 4.62, "PBEsol": 4.37}, "initial-state_part_in_r²SCAN_eV": 4.49, "final-state_part_in_r²SCAN_eV": 0.0}, {"from": "free CoCp(CO)2's O bonded to C", "eV": {"r²SCAN": 0.81, "HSE06": 0.75, "PBEsol": 0.75}, "initial-state_part_in_r²SCAN_eV": 1.72, "final-state_part_in_r²SCAN_eV": -0.91}], "in_r²SCAN": {"bader_charge_without_and_with_the_hole_e": [-1.27, -0.77], "species'_gain_of_bader_electrons_with_the_hole": 0.12, "correction_for_the_hole's_images_already_included_eV": 2.59}}, {"line": "C 1s", "atom": "C3", "which_is": "C in CoCp(CO)2, bonded to O and Co", "atoms_like_it_with_itself": 2, "bond_lengths_ang": {"O": [1.17], "Co": [1.68]}, "height_over_the_clean_face's_outermost_heavy_atom_ang": 2.7, "rerun": "So r²SCAN and HSE06 were run again from r²SCAN's own ground state, which stops sooner, with less of that transfer, and those are the values here. Where a transfer is real, the first value may be the better one. PBEsol's correction for the images takes the new dipole too. At first r²SCAN gave 293.13 eV.", "doubt": "Its energy was slow to settle, probably as electrons drifted into a level that the hole pulls down. So every functional's value may include some or all of that transfer, and a measured line may be split, or lie higher. ", "binding_energy_eV": {"r²SCAN": 293.29, "HSE06": 293.65, "PBEsol": 293.27}, "shifts": [{"from": "free CoCp(CO)2's C bonded to O and Co", "eV": {"r²SCAN": 0.47, "HSE06": 0.43, "PBEsol": 0.41}, "initial-state_part_in_r²SCAN_eV": 1.77, "final-state_part_in_r²SCAN_eV": -1.3}], "in_r²SCAN": {"bader_charge_without_and_with_the_hole_e": [0.93, 0.35], "species'_gain_of_bader_electrons_with_the_hole": 0.14, "correction_for_the_hole's_images_already_included_eV": 2.63}}, {"line": "C 1s", "atom": "C4", "which_is": "C in CoCp(CO)2, bonded to H, 2 C and Co", "atoms_like_it_with_itself": 5, "bond_lengths_ang": {"H": [1.08], "C": [1.42, 1.42], "Co": [2.08]}, "height_over_the_clean_face's_outermost_heavy_atom_ang": 4.9, "binding_energy_eV": {"r²SCAN": 290.9, "HSE06": 290.88, "PBEsol": 290.96}, "shifts": [{"from": "free CoCp(CO)2's C bonded to H, 2 C and Co", "eV": {"r²SCAN": 0.0, "HSE06": 0.01, "PBEsol": -0.05}, "initial-state_part_in_r²SCAN_eV": 0.83, "final-state_part_in_r²SCAN_eV": -0.83}], "in_r²SCAN": {"bader_charge_without_and_with_the_hole_e": [-0.12, -1.23], "species'_gain_of_bader_electrons_with_the_hole": 0.1, "range_of_the_like_atoms'_initial-state_shifts_from_this_one_eV": [-0.34, 0.24], "correction_for_the_hole's_images_already_included_eV": 2.75}}, {"line": "Al 2p3/2", "atom": "Al5", "which_is": "surface Al bonded to 3 O, and to O of the species", "atoms_like_it_with_itself": 2, "bond_lengths_ang": {"O": [1.7, 1.71, 1.71], "species O": [2.01]}, "height_over_the_clean_face's_outermost_heavy_atom_ang": 0.3, "binding_energy_eV": {"r²SCAN": 78.74, "HSE06": 78.71, "PBEsol": 78.63}, "shifts": [{"from": "the substrate's own line", "eV": {"r²SCAN": 0.05, "HSE06": 0.13, "PBEsol": 0.16}, "initial-state_part_in_r²SCAN_eV": -0.29, "final-state_part_in_r²SCAN_eV": 0.34}], "in_r²SCAN": {"bader_charge_without_and_with_the_hole_e": [2.48, 2.96], "correction_for_the_hole's_images_already_included_eV": 2.31}}], "agreement_of_the_functionals": {"shifts_whose_sign_they_agree_on": 4, "shifts_whose_sign_they_disagree_on": 0, "other_shifts_within_0.1_eV_of_zero_in_one_or_more": 2, "their_mean_span": "0.11 eV, or 10% of the shifts' mean size"}, "clean_face's_top_atoms'_binding_energies_in_r²SCAN_eV": ["Al bonded to 3 O, 0.0 Å deep: 79.04", "O bonded to 3 Al, 0.1 Å deep: 535.48", "Al bonded to 6 O, 1.0 Å deep: 78.19", "Al bonded to 6 O, 1.3 Å deep: 78.65"], "structure": {"about": "In Å, with z along the outward normal. The atoms with lines are numbered, and the rest of the species and the slab's nearest atoms follow.", "cell_ang": [[12.576, 0.0, 0.0], [-6.288, 10.891, 0.0], [0.0, 0.0, 23.0]], "atoms": ["Co1 0.00 0.00 0.00", "O2 -2.68 -0.09 -0.99", "C3 0.25 1.58 -0.52", "C4 0.79 -0.91 1.70", "Al5 -3.03 -0.22 -2.96", "C 0.12 -1.86 0.87", "C 0.78 -1.90 -0.42", "C 1.82 -0.96 -0.39", "C 1.82 -0.33 0.91", "H -0.73 -2.45 1.15", "H 0.46 -2.48 -1.28", "H 2.46 -0.69 -1.23", "H 2.48 0.45 1.22", "H 0.54 -0.66 2.71", "C -1.60 -0.05 -0.54", "O 0.46 2.65 -0.97", "O -3.29 1.41 -3.38", "O -1.48 -0.80 -3.40", "O -4.30 -1.27 -3.36", "Al 0.55 2.90 -2.95", "O 0.17 -2.83 -3.39", "O 1.18 -0.13 -3.40", "O 3.75 0.27 -3.35", "O 3.02 -2.37 -3.39", "O -0.72 1.84 -3.37", "Al 1.46 -1.78 -3.85", "O 2.11 2.32 -3.36", "Al -4.81 1.84 -4.23", "Al -3.92 -2.80 -4.22", "Al -0.35 0.32 -4.22", "O -4.55 0.40 -5.53", "O -2.81 -1.86 -5.52", "O -1.71 0.77 -5.53", "O 0.29 4.53 -3.36", "O -5.94 0.74 -3.36", "O -2.41 -3.23 -3.34", "Al -1.26 -2.30 -4.48", "Al -5.70 -0.74 -4.50", "Al -2.12 2.36 -4.51", "Al -3.03 -0.23 -6.38"]}, "run_times": ["the ground state of a slab in VASP, in PBEsol and then r²SCAN and then HSE06, with its answer to a field (155 atoms): 1,725 s on 16 vCPUs (Intel Xeon).", "a core hole of a slab in VASP, in PBEsol and then r²SCAN and then HSE06, 5 runs (155 atoms): 1,344 to 2,138 s each on 16 vCPUs (AMD EPYC).", "a core hole of a slab in VASP, in r²SCAN and then HSE06 (155 atoms): 2,029 s on 16 vCPUs (AMD EPYC)."]}